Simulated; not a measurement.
{"formula": "HfAs8O18", "space_group": "C2/c", "property": "point defect", "of": {"defect": "Cl on O's site", "site": ["O", "8f", 0.1955, 0.4354, 0.5558]}, "method": {"name": "r²SCAN supercell at one k-point, searched from several starting structures in PBEsol, corrected for its size, and set against HSE06's band edges", "program": "VASP 6.6.1, with our DFT code for the band edges and the permittivity, and pydefect 0.10.1 for the correction"}, "notes": ["The remaining notes are on the crystal's structure and ground state.", "The gap in r²SCAN is typically 20 to 30% too narrow, by our tests."], "caution": "Some of these results are doubtful; see the notes after them.", "structure": {"cell": {"a": 17.928, "b": 4.88, "c": 17.132, "beta": 98.29}, "sites": [["Hf", "4e", 0, 0.2089, 0.25], ["As", "8f", 0.0029, 0.284, 0.6007], ["As", "8f", 0.125, 0.3014, 0.4823], ["As", "8f", 0.1425, 0.2919, 0.7741], ["As", "8f", 0.1953, 0.3327, 0.1364], ["O", "8f", 0.0355, 0.0245, 0.8559], ["O", "8f", 0.0458, 0.4593, 0.1542], ["O", "8f", 0.0672, 0.1385, 0.5476], ["O", "8f", 0.0687, 0.3878, 0.9718], ["O", "8f", 0.0898, 0.4639, 0.3072], ["O", "8f", 0.0984, 0.0259, 0.7276], ["O", "8f", 0.1955, 0.4354, 0.5558], ["O", "8f", 0.2021, 0.1931, 0.8572], ["O", "8f", 0.206, 0.4108, 0.7153]], "relaxed_in": "r²SCAN", "starting_structure": "a guess, made by putting other elements into another crystal's structure, and relaxing or resizing it with learned potentials"}, "values": {"host_band_gap_eV": 5.14, "stable_charges": [1, -1], "transition_levels": [{"charges": "+1/-1", "above_valence_band_eV": 2.37, "below_conduction_band_eV": 2.78}], "formation_energy_with_fermi_level_at_valence_band_top_eV": {"+1": -0.24, "-1": 4.49}, "formation_energy_with_fermi_level_in_mid_gap_eV": 1.92, "growth_for_these_energies": {"favours_the_defect": "most", "chemical_potentials_from_elements_at_0_K_eV": {"Cl": -1.2, "O": -1.12}, "in_equilibrium_with": ["Cl₂ gas at 1000 K and 1 bar", "solid As₂O₃ from the Materials Project", "solid HfAs₂O₇ (structure by analogy)"]}}, "ground_state": {"method": "r²SCAN", "program": "our DFT code", "energy_above_hull_meV_per_atom": 0, "magnetic_order": "none"}, "notes_on_the_results": {"notes": ["Charges from +1 to −1 were calculated, in a supercell of 108 atoms whose images lie 9.3 Å apart. There, at one mean-value k-point, away from Γ, VASP relaxed 14 defect structures with PBEsol, and then, with r²SCAN, the best at each charge that the defect held. A relaxation stops, often at its first step in the second functional, once it is predicted to gain under 4 meV more in the first or 8 meV in the second, and that gain is counted. One that runs out of steps may have up to 50 meV left. The size correction (after Kumagai and Oba) uses a static permittivity of 8.6 to 10.4 by axis. Of three sites it is on the one that is lowest at a charge of +1, by 0.53 and 0.63 eV in PBEsol. Its other charges were started only there, and on another site its levels may differ. Of the nine sites that O has, only three were calculated.", "Aligned by the mean electrostatic potential, HSE06's valence-band top lies 0.56 eV below r²SCAN's, and its conduction-band bottom 0.51 eV above r²SCAN's, whose gap is 4.08 eV with the supercell's settings. These values leave out spin–orbit coupling, which hardly changes the ground state's gap. Unless it is said below, a deep level stays put while those edges move, so its depth changes by that edge's shift.", "The level (+1/−1) takes more than one electron at once (negative U), and there the charge 0 lies 0.57 eV higher with its hole self-trapped (and its self-interaction taken out).", "At a charge of +1, it has 2 As at 2.34 to 2.53 Å and 1 O at 2.71 Å, where O had 2 As at 1.78 Å and 1 O at 2.53 Å, and lies 0.5 Å off the site. At a charge of −1, it has 1 As at 2.24 Å, where O had 2 As at 1.78 Å (of which 1 As is now 3.75 Å away), and lies 1.9 Å off the site, and one O atom has moved 2.0 Å towards the defect's site.", "These further numbers aren't settled. The distortion that traps the hole costs 1.18 eV, so that its light would peak at 2.17 eV.", "With the Fermi level at the valence-band top, the formation energy is 2.70 eV at a charge of 0. By these runs that charge is never stable.", "Cl₂ and O₂ are taken as no richer than at 1000 K and 1 bar, and all else is at 0 K. With the Fermi level less than 0.24 eV above the valence-band top, or less than 0.66 eV below the conduction-band bottom, its energy is below zero, so it would form until it had pushed the Fermi level back.", "Only the nearest neighbours are listed, so longer bonds may be left out. HSE06 often makes so wide a gap too narrow, by a few tenths of an eV or, in the widest, by over 2 eV, so levels may lie further from one edge or both than is given, and one just inside the true gap may be missed. The edges' error also passes into the formation energies of charged states, and of those with a shallow or localised carrier."], "on_the_method": {"known_error": "Twenty donors' levels were 0.15 eV from measured ones on average, but the seven deeper than 0.1 eV were 0.4 off and the worst 1.4; formation energies were 0.5 eV off for Schottky and Frenkel pairs, nearly all in halides, and a like calculation of neutral oxygen vacancies was 0.8 eV off."}}, "run_times": {"this_property": ["Our DFT code, HSE06 single point with band energies (54 atoms, 15 k-points, bands at 5 k-points): 4.8 min on 32 vCPUs (AMD EPYC).", "Our DFT code, r²SCAN single point with band energies (54 atoms, 36 k-points, bands at 4 k-points): 12 s on 16 vCPUs (AMD EPYC).", "Our DFT code, r²SCAN DFPT Γ-point phonons, permittivity and Born charges with their ground state (54 atoms, 15 k-points, further k-points of its own for the field's response): 7.5 min on 16 vCPUs (Intel Xeon).", "pydefect, finite-size charge corrections, 22 runs: 2 to 4 s each on 4 vCPUs, summing to 63 s.", "Its runs, timed or not, include those on the perfect crystal, and any on an element, but not those behind its hull of competing phases."]}}